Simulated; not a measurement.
{"formula": "RuAuAl2", "space_group": "P4/mmm", "property": "Bader charges", "method": {"name": "r²SCAN, with Bader's analysis of the density", "program": "our DFT code", "known_error": "In our tests on over 100 crystals, our DFT code's and VASP's mean charges of an element differed by 0.01 e in the median, and by about 0.3 e at most, in perchlorates, where our DFT code's match a calculation with all the electrons."}, "notes": ["A Bader charge is not an oxidation state: in a salt it's usually smaller, and in an alloy it also counts how the atoms share the space.", "Our own script averages the atoms' charges, and gives any maximum of the density on a bond between two like atoms of a non-metal or metalloid to those atoms.", "Electrons between the atoms, as in an electride, count as an atom's unless the density has a maximum there.", "The values leave out spin–orbit coupling."], "values": {"mean_charges_e": {"Ru": -2.27, "Au": -1.76, "Al": 2.02}, "mean_basin_volumes_Å3": {"Ru": 22.9, "Au": 23.6, "Al": 5.5}}, "structure": {"cell": {"a": 3.134, "c": 5.857}, "sites": [["Ru", "1a", 0, 0, 0], ["Au", "1b", 0, 0, 0.5], ["Al", "2h", 0.5, 0.5, 0.2295]], "relaxed_in": "r²SCAN", "starting_structure": "a calculated one from the Alexandria database"}, "ground_state": {"method": "r²SCAN", "program": "our DFT code", "energy_above_hull_meV_per_atom": 14, "magnetic_order": "none"}, "run_times": {"this_property": ["Our DFT code, r²SCAN single point with Bader charges (4 atoms, 3,600 k-points): 16 s on 4 vCPUs (AMD EPYC)."]}}